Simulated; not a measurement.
{"material": "amorphous SiO₂/largely crystalline HfO₂ with an oxide layer of 50% Ho and 50% W", "family": "dipole layers between amorphous silica and largely crystalline hafnia", "design": {"dopant": "W", "codopant": "Ho", "share": 50}, "added_cations_1e14_per_cm2": {"Ho": 3.63, "W": 3.63}, "method": "Learned potentials made this structure. NEP89 quenched the two films, and PET-MAD relaxed them, and then, with every mass set to 25 u, melted the middle of the stack at 5000 K, held it at 3200 K for 4.5 ps, cooled it to 1400 K in 9 ps and then to 100 K, and relaxed it. r²SCAN in our DFT code at 500 eV (PAW, Γ point, dipole correction) then relaxed it for up to 12 steps, towards 0.12 eV/Å. Atoms tagged 0 stayed where the potentials put them, and those tagged 2 moved as one body. The undoped stacks' and crystalline oxides' values were calculated beforehand in our DFT code, with the same PAW files. A threshold shift is the vacuum step of a blank, which is the same stack with a layer of HfO₂, less this stack's. The learned potential is poor for open 4f shells, so it melted Y in place of Ho, and only the DFT relaxation tells the two apart. There Ho is trivalent, with its 4f electrons held in the core, so their levels are left out of the gap.", "check_against_measurements": "This method missed its check: for six elements, differences between mean shifts were 0.32 V off, where 0.25 was allowed and predicting no change gives 0.44. That supports a large change's direction, and not its size. The other quantities are unchecked. No measured shift was compared for Ho. No measured shift was compared for W.", "limits": "There is no silicon channel, gate metal or fixed charge, and the layer was put at the interface by hand. The potentials have no explicit long-range electrostatics. PET-MAD's energies favour large dipoles more than r²SCAN's do, so it probably exaggerates differences between layers. The slab's free faces can set its gap. The melt's height is fixed by an assumed volume for each oxide, which the added thickness mostly repeats.", "note": "This is one small glass. Its step scatters from glass to glass by 0.6 to 1.2 V, depending on the layer, so only the mean of many is a prediction. A state's shares are as our DFT code divides it among the atoms, and another division would give other shares.", "caution": "Some of these results are doubtful; see the notes after them.", "zero_of_the_shifts": "The blank only adds HfO₂ to HfO₂, which should shift nothing, yet its vacuum step lies 0.26 ± 0.05 V from that of the stack with no layer, for an unknown cause. So the zero of these shifts is unsure by about that much, and those from the blank were mostly more negative than the measured ones. This layer's mean shift is negative from the blank and positive from the stack with no layer, so the calculation doesn't show which way it moves a threshold.", "threshold_shift_of_all_cells_V": {"mean": -0.226, "standard_error": 0.082, "cells": 126, "mean_from_the_stack_with_no_layer": 0.037}, "r2SCAN": {"vacuum_step_hafnia_less_silica_eV": -0.995, "slab_gap_eV": 3.071, "highest_filled_state_shares": {"O": 0.94, "Si": 0.0, "Hf": 0.06, "W": 0.0, "Ho": 0.0}, "lowest_empty_state_shares": {"O": 0.37, "Si": 0.0, "Hf": 0.08, "W": 0.55, "Ho": 0.0}, "threshold_shift_V": -0.613, "largest_force_left_eV_per_angstrom": 0.095, "dopants": {"Ho": {"effective_coordination_number": 4.9, "oxygen_bond_angstrom": 2.233, "share_of_its_oxygens_on_Si": 0.44, "share_of_its_oxygens_on_Hf": 0.22}, "W": {"effective_coordination_number": 4.56, "oxygen_bond_angstrom": 1.839, "share_of_its_oxygens_on_Si": 0.1, "share_of_its_oxygens_on_Hf": 0.55}}, "Si_O_Si_bridges": 44, "oxygens_on_one_Si": 8, "O_O_bonds": 0}, "structure_from_the_learned_potentials": {"cell_angstrom": [10.5, 10.5, 30.0], "elements": "O O O Si O Si O Si O O O Si Si O Si O Si O O Si O O O Si Si O O O Si Si O Si O Si O Si O Si O Si O O Si O Si O O O O Si O O O O O O O O O O Si O Si O Si O O O O O Si O Hf Hf O Hf O O O O O O Hf O Hf Hf O Hf O Hf O O O O O Hf Hf Hf O O Hf O Hf O O O O Hf Hf O O O Hf O O O Hf O O Hf O O O Hf O O O O O O Hf O Hf O O O Hf O O Hf O O Hf O O W Ho O O O O W O Ho W O Ho W O O O O O O O Ho O O O O", "tags": "11101001101000111110100100000011100101010110010010110101001111001000111022211212212212111122111211121212112121212212112221222121211121221212122111111111111111111111111111", "positions_angstrom": [[2.827, 5.846, 10.121], [3.776, 1.604, 11.827], [4.703, 0.154, 9.883], [3.048, 6.274, 8.542], [8.113, 4.4, 10.067], [3.704, 4.766, 6.076], [3.866, 1.414, 7.587], [3.57, 0.197, 11.007], [2.11, 7.849, 13.62], [5.513, 8.206, 5.462], [5.444, 2.506, 13.544], [8.765, 9.824, 6.394], [5.03, 0.634, 8.404], [2.208, 0.648, 5.638], [3.592, 8.183, 13.04], [6.395, 10.033, 12.119], [5.622, 7.144, 9.13], [8.499, 8.679, 10.932], [8.555, 1.56, 9.903], [8.962, 6.721, 6.586], [5.423, 5.763, 10.057], [8.94, 5.704, 7.865], [10.147, 10.12, 5.55], [4.156, 5.706, 11.082], [7.987, 1.631, 8.381], [7.657, 6.452, 5.615], [0.04, 3.918, 9.022], [5.44, 9.821, 7.512], [5.764, 9.775, 5.905], [8.961, 4.293, 8.662], [3.632, 9.576, 12.174], [7.012, 8.666, 11.547], [0.952, 1.63, 8.714], [3.611, 1.467, 5.986], [2.461, 5.691, 5.473], [0.677, 7.416, 12.937], [8.666, 0.412, 7.584], [9.204, 1.716, 11.368], [1.766, 6.825, 7.72], [1.072, 0.069, 9.052], [6.324, 6.992, 7.659], [8.3, 2.748, 12.2], [4.856, 2.824, 12.064], [6.371, 1.542, 8.454], [6.106, 6.777, 6.054], [9.521, 0.297, 12.087], [8.414, 3.063, 7.732], [5.112, 5.533, 5.65], [2.214, 10.466, 10.192], [1.471, 6.856, 6.111], [6.207, 8.165, 10.214], [10.275, 9.968, 9.735], [4.819, 0.511, 5.31], [4.029, 4.324, 12.037], [8.879, 8.308, 6.99], [6.0, 2.981, 10.941], [3.632, 4.993, 7.697], [3.628, 3.132, 5.664], [4.125, 6.937, 12.14], [0.166, 2.47, 11.228], [9.849, 9.461, 11.18], [9.867, 7.778, 13.876], [1.202, 9.896, 6.056], [1.726, 8.403, 5.577], [7.331, 3.865, 11.42], [1.096, 9.805, 7.661], [4.09, 7.516, 8.74], [7.354, 10.024, 5.578], [6.296, 2.4, 19.084], [2.288, 3.345, 10.393], [0.952, 2.847, 9.763], [10.402, 6.494, 5.844], [4.072, 9.346, 24.256], [9.329, 9.341, 24.268], [5.219, 0.593, 24.69], [2.802, 2.27, 20.516], [8.996, 3.076, 18.711], [0.293, 2.341, 22.872], [6.034, 7.469, 17.317], [5.545, 5.845, 22.871], [5.215, 4.096, 24.685], [7.26, 7.707, 12.862], [4.068, 5.842, 24.256], [8.075, 2.341, 22.685], [5.638, 0.474, 19.391], [1.41, 0.593, 23.154], [4.03, 3.847, 20.058], [3.038, 9.281, 20.595], [4.176, 0.664, 20.784], [8.22, 5.798, 20.609], [0.296, 9.342, 22.873], [8.07, 5.844, 22.685], [4.25, 6.047, 18.757], [4.216, 5.436, 15.118], [3.315, 1.326, 18.414], [1.405, 7.592, 23.15], [0.292, 7.525, 19.437], [5.413, 4.211, 18.519], [9.392, 0.769, 20.304], [2.779, 0.598, 24.629], [5.575, 7.613, 19.402], [10.472, 7.587, 24.683], [2.982, 5.732, 20.446], [5.215, 7.593, 24.687], [9.317, 6.079, 18.676], [6.926, 4.142, 21.051], [8.033, 0.593, 24.647], [7.634, 6.276, 17.218], [4.07, 2.342, 24.258], [1.718, 4.069, 21.018], [2.818, 5.839, 22.667], [1.628, 7.596, 21.015], [1.406, 4.091, 23.151], [2.824, 9.354, 22.668], [1.624, 0.411, 20.961], [5.55, 9.346, 22.877], [8.074, 2.562, 20.394], [6.783, 5.795, 19.099], [2.776, 4.094, 24.624], [9.327, 2.338, 24.268], [0.29, 5.84, 22.868], [6.903, 7.591, 21.021], [8.03, 7.593, 24.642], [6.66, 4.093, 23.167], [10.472, 4.09, 24.686], [5.507, 0.283, 17.129], [2.823, 2.34, 22.667], [6.974, 0.632, 20.989], [2.776, 7.595, 24.619], [4.382, 9.28, 19.062], [8.284, 9.379, 20.571], [9.494, 4.241, 20.832], [9.324, 5.839, 24.267], [6.889, 9.343, 19.174], [8.029, 4.092, 24.641], [8.079, 9.35, 22.686], [0.179, 4.036, 19.145], [10.476, 0.59, 24.688], [4.124, 7.492, 20.846], [6.665, 0.594, 23.171], [6.663, 4.533, 16.816], [5.549, 2.343, 22.878], [6.66, 7.594, 23.168], [2.193, 6.214, 16.447], [4.0, 3.738, 17.101], [8.141, 7.907, 14.575], [4.125, 7.336, 16.193], [1.406, 5.83, 19.173], [7.187, 6.383, 15.063], [9.675, 9.254, 19.03], [4.553, 8.54, 14.292], [2.564, 4.49, 16.174], [3.693, 1.042, 15.271], [5.549, 0.108, 13.957], [0.414, 0.304, 19.211], [1.587, 9.244, 19.092], [6.028, 4.509, 14.576], [3.74, 0.374, 16.907], [1.016, 2.207, 19.473], [3.063, 9.254, 16.707], [0.738, 5.877, 12.536], [0.509, 8.501, 11.739], [9.417, 7.546, 20.868], [7.379, 9.501, 14.794], [8.8, 7.726, 16.292], [1.662, 3.998, 12.398], [1.25, 3.879, 17.251], [2.06, 3.802, 14.573], [6.861, 4.862, 12.561], [0.4, 0.68, 17.552]]}, "structure_after_r2SCAN": {"cell_angstrom": [10.5, 10.5, 30.0], "elements": "O O O Si O Si O Si O O O Si Si O Si O Si O O Si O O O Si Si O O O Si Si O Si O Si O Si O Si O Si O O Si O Si O O O O Si O O O O O O O O O O Si O Si O Si O O O O O Si O Hf Hf O Hf O O O O O O Hf O Hf Hf O Hf O Hf O O O O O Hf Hf Hf O O Hf O Hf O O O O Hf Hf O O O Hf O O O Hf O O Hf O O O Hf O O O O O O Hf O Hf O O O Hf O O Hf O O Hf O O W Ho O O O O W O Ho W O Ho W O O O O O O O Ho O O O O", "tags": "11101001101000111110100100000011100101010110010010110101001111001000111022211212212212111122111211121212112121212212112221222121211121221212122111111111111111111111111111", "positions_angstrom": [[2.849, 5.811, 10.124], [3.723, 1.552, 11.762], [4.678, 0.11, 9.856], [3.048, 6.274, 8.542], [8.087, 4.395, 10.038], [3.704, 4.766, 6.076], [3.866, 1.414, 7.587], [3.524, 0.15, 10.958], [2.104, 7.736, 13.544], [5.513, 8.206, 5.462], [5.416, 2.391, 13.48], [8.765, 9.824, 6.394], [5.03, 0.634, 8.404], [2.208, 0.648, 5.638], [3.571, 8.123, 12.947], [6.294, 9.972, 12.182], [5.623, 7.139, 9.12], [8.45, 8.755, 10.97], [8.56, 1.572, 9.898], [8.962, 6.721, 6.586], [5.444, 5.729, 9.992], [8.94, 5.704, 7.865], [10.147, 10.12, 5.55], [4.212, 5.644, 11.048], [7.987, 1.631, 8.381], [7.657, 6.452, 5.615], [0.04, 3.918, 9.022], [5.44, 9.821, 7.512], [5.764, 9.775, 5.905], [8.961, 4.293, 8.662], [3.54, 9.462, 12.039], [6.96, 8.656, 11.557], [0.851, 1.606, 8.613], [3.611, 1.467, 5.986], [2.461, 5.691, 5.473], [0.645, 7.391, 12.861], [8.666, 0.412, 7.584], [9.239, 1.761, 11.347], [1.766, 6.825, 7.72], [1.011, 0.07, 9.032], [6.324, 6.992, 7.659], [8.334, 2.8, 12.165], [4.845, 2.709, 11.995], [6.371, 1.542, 8.454], [6.106, 6.777, 6.054], [9.544, 0.351, 12.08], [8.414, 3.063, 7.732], [5.112, 5.533, 5.65], [2.159, 10.508, 10.149], [1.471, 6.856, 6.111], [6.194, 8.159, 10.202], [10.225, 9.956, 9.716], [4.819, 0.511, 5.31], [4.042, 4.237, 11.962], [8.879, 8.308, 6.99], [6.012, 2.857, 10.891], [3.632, 4.993, 7.697], [3.628, 3.132, 5.664], [4.172, 6.859, 12.116], [0.216, 2.473, 11.151], [9.82, 9.503, 11.184], [9.852, 7.7, 13.846], [1.202, 9.896, 6.056], [1.726, 8.403, 5.577], [7.295, 3.819, 11.359], [1.096, 9.805, 7.661], [4.09, 7.516, 8.74], [7.354, 10.024, 5.578], [5.961, 2.033, 18.624], [2.35, 3.276, 10.198], [0.972, 2.809, 9.656], [10.402, 6.494, 5.844], [3.712, 9.004, 23.82], [8.969, 8.999, 23.832], [4.859, 0.251, 24.254], [2.472, 1.944, 20.083], [8.674, 2.723, 18.292], [-0.067, 1.999, 22.436], [5.738, 7.154, 16.953], [5.184, 5.502, 22.435], [4.855, 3.753, 24.249], [7.212, 7.603, 12.787], [3.708, 5.5, 23.819], [7.715, 1.999, 22.249], [5.268, 0.137, 18.93], [1.05, 0.251, 22.718], [3.698, 3.525, 19.666], [2.688, 8.944, 20.157], [3.835, 0.3, 20.347], [7.914, 5.442, 20.216], [-0.064, 9.0, 22.437], [7.71, 5.502, 22.248], [3.932, 5.729, 18.379], [3.97, 5.372, 14.924], [3.025, 1.077, 18.035], [1.045, 7.249, 22.714], [-0.052, 7.202, 19.004], [5.143, 3.904, 18.18], [9.045, 0.441, 19.905], [2.419, 0.255, 24.193], [5.243, 7.29, 19.018], [10.112, 7.245, 24.247], [2.643, 5.405, 20.035], [4.855, 7.251, 24.251], [9.029, 5.66, 18.313], [6.555, 3.795, 20.581], [7.673, 0.251, 24.211], [7.375, 5.985, 16.913], [3.71, 2.0, 23.822], [1.365, 3.731, 20.573], [2.458, 5.497, 22.23], [1.275, 7.286, 20.576], [1.046, 3.749, 22.715], [2.464, 9.011, 22.232], [1.279, 0.076, 20.52], [5.19, 9.004, 22.44], [7.728, 2.206, 19.955], [6.467, 5.511, 18.744], [2.415, 3.752, 24.188], [8.967, 1.996, 23.832], [-0.07, 5.498, 22.432], [6.571, 7.282, 20.609], [7.67, 7.251, 24.205], [6.3, 3.751, 22.731], [10.112, 3.748, 24.25], [5.111, -0.069, 16.582], [2.462, 1.998, 22.231], [6.603, 0.293, 20.546], [2.416, 7.253, 24.183], [4.006, 8.918, 18.571], [7.922, 9.05, 20.151], [9.144, 3.857, 20.437], [8.964, 5.497, 23.831], [6.533, 9.024, 18.744], [7.669, 3.75, 24.205], [7.719, 9.008, 22.249], [-0.15, 3.711, 18.745], [10.116, 0.248, 24.252], [3.778, 7.186, 20.448], [6.304, 0.252, 22.734], [6.417, 4.239, 16.502], [5.189, 2.001, 22.441], [6.3, 7.252, 22.732], [1.881, 6.03, 16.18], [3.756, 3.479, 16.729], [8.106, 7.755, 14.484], [3.758, 7.227, 15.984], [1.077, 5.515, 18.782], [7.181, 6.147, 14.825], [9.325, 8.942, 18.639], [4.493, 8.495, 14.222], [2.33, 4.323, 15.878], [3.341, 0.927, 14.859], [5.55, 0.019, 14.07], [0.063, -0.02, 18.795], [1.238, 8.934, 18.647], [5.791, 4.446, 14.379], [3.324, 0.187, 16.45], [0.679, 1.864, 19.051], [2.541, 9.13, 16.232], [0.662, 5.888, 12.354], [0.484, 8.549, 11.74], [9.075, 7.204, 20.43], [7.395, 9.362, 14.736], [8.651, 7.484, 16.229], [1.657, 4.066, 12.143], [1.008, 3.621, 16.891], [1.887, 3.682, 14.254], [6.712, 4.819, 12.43], [0.05, 0.339, 17.13]]}, "notes_on_the_results": {"known_limit": "Where our DFT code holds a lanthanide's 4f shell in the core, it uses pslibrary's PAW files with an added f projector. That projector was set by agreement with VASP, so a repeat in VASP isn't wholly independent. "}, "run_times": ["melt and quench of 2 cells with the learned potential PET-MAD, 64 runs (170 atoms): 2,266 to 6,085 s each on 4 vCPUs (AMD EPYC, Intel Xeon).", "r²SCAN relaxation in our DFT code, 127 runs (170 atoms): 151 to 2,371 s each on 16 vCPUs (AMD EPYC, Intel Xeon).", "HSE06 single point in our DFT code, 4 runs (170 atoms): 523 to 592 s each on 16 vCPUs (AMD EPYC)."]}